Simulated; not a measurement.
{"formula": "La3ScAl2O9", "space_group": "P-3m1", "property": "electronic permittivity and Born charges", "method": {"name": "HSE06 perturbation theory, with the ions held, on the structure from r²SCAN", "program": "dft", "known_error": "In our tests of HSE06 on 19 crystals without moments, the electronic permittivity was typically 2% from the measured one, and at worst 35% too low."}, "notes": ["The indices and the reflectance, at normal incidence, hold well below the gap and above the vibrations, and the polarisability is by Clausius and Mossotti's relation. A single permittivity is a mean over directions, and the single index and the reflectance follow from the mean electronic permittivity. The principal indices are listed lowest first, and the birefringence is their spread.", "Tensors have x along a and y in the plane of a and b, and a Born tensor is that of the atom at its site's listed position, with a row for each direction of the field. An element's sites are numbered in the structure's order.", "The remaining notes are on the crystal's structure and ground state.", "The gap in r²SCAN is typically 20 to 30% too narrow, by our tests."], "caution": "Some of these results are doubtful; see the notes after them.", "structure": {"cell": {"a": 5.464, "c": 6.724}, "sites": [["La", "1a", 0, 0, 0], ["La", "2d", "1/3", "2/3", 0.325], ["Sc", "1b", 0, 0, 0.5], ["Al", "2d", "1/3", "2/3", 0.8386], ["O", "3e", 0.5, 0, 0], ["O", "6i", 0.173, 0.827, 0.6782]], "relaxed_in": "r²SCAN", "starting_structure": "a calculated one from the Alexandria database"}, "values": {"electronic_permittivity": 4.4, "refractive_index": 2.1, "principal_refractive_indices": [2.097, 2.097, 2.101], "birefringence": 0.004, "reflectance_below_the_gap": 0.126, "electronic_polarisability_Å3_per_formula_unit": 22.1, "electronic_permittivity_tensor": [[4.4, 0, 0], [0, 4.4, 0], [0, 0, 4.41]], "born_charges_e": [{"site": "La1", "mean": 4.39, "tensor": [[4.32, 0, 0], [0, 4.32, 0], [0, 0, 4.54]]}, {"site": "La2", "mean": 4.4, "tensor": [[4.44, 0, 0], [0, 4.44, 0], [0, 0, 4.32]]}, {"site": "Sc", "mean": 3.67, "tensor": [[3.6, 0, 0], [0, 3.6, 0], [0, 0, 3.79]]}, {"site": "Al", "mean": 3.04, "tensor": [[3.06, 0, 0], [0, 3.06, 0], [0, 0, 3.02]]}, {"site": "O1", "mean": -2.51, "tensor": [[-2.47, 0, 0], [0, -2.51, 0.07], [0, -0.02, -2.55]]}, {"site": "O2", "mean": -2.57, "tensor": [[-2.64, 0.11, -0.24], [0.11, -2.51, 0.14], [-0.18, 0.11, -2.56]]}]}, "ground_state": {"method": "r²SCAN", "program": "dft", "energy_above_hull_meV_per_atom": 51, "magnetic_order": "none"}, "notes_on_the_results": {"notes": ["The structure's stability wasn't tested in HSE06. In r²SCAN a vibration at Γ is imaginary, at 117i cm⁻¹."]}, "run_times": {"this_property": ["HSE06 single point (15 atoms, 18 k-points): 9 s on 16 vCPUs (Intel Xeon).", "HSE06 DFPT permittivity and Born charges with their ground state (15 atoms, 18 k-points, further k-points of its own for the field's response): 44 s on 16 vCPUs (AMD EPYC).", "Together these used 14 vCPU-minutes."]}}